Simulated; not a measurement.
{"formula": "SrBiSbO6", "space_group": "P-31c", "property": "Bader charges", "method": {"name": "r²SCAN, with Bader's analysis of the density", "program": "our DFT code", "known_error": "In our tests on over 100 crystals, our DFT code's and VASP's mean charges of an element differed by 0.01 e in the median, and by about 0.3 e at most, in perchlorates, where our DFT code's match a calculation with all the electrons."}, "notes": ["A Bader charge is not an oxidation state: in a salt it's usually smaller, and in an alloy it also counts how the atoms share the space.", "Our own script averages the atoms' charges, and gives any maximum of the density on a bond between two like atoms of a non-metal or metalloid to those atoms.", "The values leave out spin–orbit coupling.", "The remaining notes are on the crystal's structure and ground state.", "The gap in r²SCAN is typically 20 to 30% too narrow, by our tests."], "values": {"mean_charges_e": {"Sr": 1.72, "Bi": 2.61, "Sb": 3.03, "O": -1.22}, "mean_basin_volumes_Å3": {"Sr": 18.0, "Bi": 12.8, "Sb": 9.1, "O": 16.2}}, "structure": {"cell": {"a": 5.435, "c": 10.744}, "sites": [["Sr", "2b", 0, 0, 0], ["Bi", "2c", "1/3", "2/3", 0.25], ["Sb", "2d", "2/3", "1/3", 0.25], ["O", "12i", 0.0151, 0.3814, 0.6445]], "relaxed_in": "r²SCAN", "starting_structure": "a calculated one from the Alexandria database"}, "ground_state": {"method": "r²SCAN", "program": "our DFT code", "energy_above_hull_meV_per_atom": 14, "magnetic_order": "none"}, "run_times": {"this_property": ["Our DFT code, r²SCAN single point with Bader charges (18 atoms, 196 k-points): 24 s on 4 vCPUs (AMD EPYC)."]}}